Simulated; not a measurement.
{"formula": "Y5RuAu2", "space_group": "Pbam", "property": "optical response and colour of a metal", "method": {"name": "r²SCAN", "program": "dft", "known_error": "In our tests on 21 metals, its reflectance near 633 nm missed the measured one by 4 percentage points in the median, but by 19 to 28 in copper, TiN and AuAl₂, and in an earlier test by 38 in VN."}, "notes": ["The spectrum is that of independent particles, without local fields or spin–orbit coupling. The free electrons' damping isn't calculated, but taken as 0.1 eV. The transitions between bands are smeared by 0.1 eV, and their lifetimes, which would smooth peaks and dips, are left out.", "A reflectance is a flat surface's at normal incidence, and the colour is that of its mirror reflection in daylight. They and ε are means over polarisations. The film is free-standing and has that mean ε, and the sunlight is AM1.5G. The sphere is far smaller than the wavelength, and a value for a range is a mean over photon energy. The dip is the lowest clear local minimum from 390 to 750 nm, and its place is only rough.", "r²SCAN puts the filled d bands of Au too high, so any transitions from them begin too low, in a true metal by some tenths of an eV.", "The lowest plasmon is taken as the first energy at which ε₁ rises through zero with an ε₂ under 2, or under 5 if that zero is sharp. The strongest peak of energy loss can lie far higher. Over 8 eV ε₁ often grazes zero, so the plasmon can be many eV wide, and another zero could have counted. Its energy hasn't been tested against measurement."], "structure": {"cell": {"a": 7.374, "b": 11.691, "c": 4.664}, "sites": [["Y", "2a", 0, 0, 0], ["Y", "4g", 0.1533, 0.2971, 0], ["Y", "4h", 0.1798, 0.5853, 0.5], ["Ru", "2c", 0, 0.5, 0], ["Au", "4h", 0.0656, 0.8373, 0.5]], "relaxed_in": "r²SCAN", "starting_structure": "a calculated one from the Alexandria database"}, "values": {"unscreened_plasma_energy_of_free_electrons_eV": 2.14, "least_unscreened_plasma_energy_over_polarisations_eV": 1.69, "polarisation_of_plasmon_and_onset": "along c", "lowest_plasmon_eV": 12.36, "interband_onset_eV": null, "reflectance_percent": {"450 nm": 43, "550 nm": 47, "633 nm": 49, "650 nm": 50}, "permittivity_at_633_nm": {"ε1": -0.71, "ε2": 15}, "dip_in_reflectance": {"wavelength_nm": 450, "reflectance_percent": 43}, "interband_ε2": {"0.5 eV": 82, "0.75 eV": 43, "1 eV": 28, "1.25 eV": 25, "1.5 eV": 20, "2 eV": 15, "3 eV": 12, "5 eV": 7.3}, "plasmonic_quality_−ε1/ε2_at_633_nm": 0.05, "colour_CIELAB": {"L*": 75, "a*": -1, "b*": 4, "C*": 4}, "sunlight_absorbed_by_an_opaque_piece_percent": 45, "daylight_through_a_10_nm_film_percent": 31, "width_of_hyperbolic_range_eV": 0.0, "absorption_of_a_small_sphere_in_water_um2_per_um3": {"400 to 700 nm": 19, "700 to 1350 nm": 6.9}, "mean_interband_ε2_from_800_to_2500_nm": 36}, "ground_state": {"method": "r²SCAN", "program": "dft", "energy_above_hull_meV_per_atom": 10, "magnetic_order": "none"}, "notes_on_the_results": {"notes": ["The free electrons' plasma energy is 2.14 eV (2.0 along a, 1.7 along b and 2.6 along c). The plasmon is given for light polarised along c, where the crystal conducts best. That polarisation's ε₁ first rises through zero at 2.00 eV, but with an ε₂ of 9.4 that is too damped to count as a plasmon. The lowest zero that is sharp, or has little loss, is the plasmon at 12.36 eV.", "For light polarised along c, the ε₂ of the transitions between bands is already over 1 at 0.3 eV, the lowest energy that is looked at, so no onset is given. A clear window, in which it stays under 1 just above the plasmon, is looked for only where the plasmon lies under 5 eV.", "At 633 nm, by axis, ε is 2.3 + 15i along a, −3.8 + 20i along b and −0.65 + 9.6i along c. Depending on the polarisation, it reflects 47% along a, 58% along b and 43% along c, a contrast of 15 points.", "The absorption of a small sphere of it in water has no strong, clear peak between 0.5 and 5 eV, but rises to 62 μm² per μm³ by 5 eV. The sphere's plasmon needs ε₁ near −3.5 and a small ε₂.", "From 3.58 eV to 4.61 eV, ε₁ is negative for one polarisation and positive for another, and that is the widest of several such stretches. But to count as hyperbolic it has to be larger in size than ε₂ in both, and no such range is 0.05 eV wide. Within that stretch it comes nearest at 4.12 eV, where ε is −1.0 + 6.5i along a, −0.74 + 6.7i along b and 1.1 + 6.8i along c."]}, "run_times": {"this_property": ["r²SCAN single point with independent-particle optics (16 atoms, 150 k-points, 75-point k-mesh for the optics, 281 bands, k·p interpolation between the k-points): 3.4 min on 4 vCPUs (AMD EPYC)."]}}